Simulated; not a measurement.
{"formula": "Ti3Ag2", "space_group": "I4/mmm", "property": "orbital make-up of the electronic states", "method": {"name": "r²SCAN, with Löwdin's projections of the states", "program": "our DFT code", "known_error": "In our tests on 61 crystals, our DFT code and VASP agreed within 0.05 eV on a centre and 1 point on a share nine times in ten, but another choice of orbitals often changes a share by 10 to 60% of itself, and typically moves a centre by 0.1 eV, or by 0.3 for an early metal's d and 0.7 for a metal's p."}, "notes": ["Our DFT code projects the states on free atoms' orbitals, made orthogonal by Löwdin's method, and our own script averages over energy, so counts and shares are approximate.", "A shell's centre is the mean energy of the middle 80% of its filled states, over all its element's atoms, and its marks are the means around their 10% and 90% points. Its count includes its share of the bonds, so a formally empty shell has one too.", "Energies are from the Fermi level, and states are counted down to −12 eV, or −17 for Ti 3d. A shell may have gaps between its marks, so its centre is a mean and needn't be a level. Weight in a distant band can pull a mark far out, and the centre too.", "Densities of states are of both spins, and are converged to about 5%, except beside narrow peaks and in dips. Those at the Fermi level are averaged over about 0.1 eV, so beside a steep edge they take in its tail.", "The rest of the states lies in shells that aren't named, such as most elements' outer s, or in no orbital, as between the atoms. Most metals' empty p shells aren't projected on, so their neighbours' counts and shares take in part of that weight.", "The remaining notes are on the crystal's structure and ground state.", "r²SCAN can give a metal moments that are too large, or that the real one lacks, and can choose the wrong order."], "values": {"filled_shells": {"Ti 3d": {"electrons_per_atom": 2.9, "centre_eV": -1.18, "lower_mark_eV": -3.3, "upper_mark_eV": -0.3}, "Ag 4d": {"electrons_per_atom": 9.7, "centre_eV": -5.3, "lower_mark_eV": -6.3, "upper_mark_eV": -4.2}}, "states_at_the_fermi_level_per_eV_per_atom": 0.72, "mean_states_per_eV_per_atom_in_ranges_from_the_fermi_level": {"−1.5 to 0 eV": 1.02, "−0.3 to 0 eV": 0.75, "0 to 0.3 eV": 0.83, "0 to 1.5 eV": 1.05}, "shares_at_the_fermi_level_percent": {"Ti 3d": 71, "Ag 4d": 3, "the rest": 26}, "states_at_the_fermi_level_per_eV_per_atom_of_its_element": {"Ti 3d": 0.86, "Ag 4d": 0.047}}, "structure": {"cell": {"a": 3.295, "c": 15.786}, "sites": [["Ti", "2a", 0, 0, 0], ["Ti", "4e", 0, 0, 0.3976], ["Ag", "4e", 0, 0, 0.1992]], "relaxed_in": "r²SCAN", "starting_structure": "a calculated one from the Alexandria database"}, "ground_state": {"method": "r²SCAN", "program": "our DFT code", "energy_above_hull_meV_per_atom": 46, "magnetic_order": "ferrimagnetic"}, "notes_on_the_results": {"notes": ["Within 1.5 eV of the Fermi level the density of states, per eV and atom and averaged over about 0.1 eV, is highest (1.56) at +1.40 eV. Within 1.5 eV of the Fermi level it is lowest (0.71) at +0.05 eV."]}, "run_times": {"this_property": ["Our DFT code, r²SCAN single point with density of states (10 atoms, 8×8×8 k-mesh, 3,150-point k-mesh for the density of states, spin-polarised): 93 s on 16 vCPUs (AMD EPYC)."]}}